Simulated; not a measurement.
{"formula": "Bi3InO6", "space_group": "R-3", "property": "large polarons", "method": {"name": "r²SCAN, by Fröhlich's model and Feynman's solution of it, from the band masses, the Born charges and the vibrations at Γ", "program": "dft", "known_error": "In our tests on six simple semiconductors and halides, the electrons' coupling lay within 20% of the value that follows from measurements in five (listed by Devreese, arXiv:cond-mat/0004497) and was half of it in CuCl (whose measured phonon we took from memory), and holes, edges of d or f bands and compounds of Pb, Bi or Po weren't tested."}, "notes": ["Spin–orbit coupling is left out. Where an edge is made of the levels of Bi or In, other than s levels, it can change that carrier's mass severalfold, and the other values change with the mass.", "Masses are in electron masses, at the polar phonons' energy from each band edge, and α is the Fröhlich coupling. The model leaves out short-range forces, which can trap a carrier whatever its α.", "Here k is in the reciprocal vectors of the cell that is given.", "The remaining notes are on the crystal's structure and ground state.", "With spin–orbit coupling a gap in r²SCAN is usually too narrow, so it needn't be nearer the real one than the gap without."], "structure": {"cell": {"a": 10.327, "c": 10.749}, "sites": [["Bi", "18f", 0.05, 0.2571, 0.2031], ["In", "3a", 0, 0, 0], ["In", "3b", 0, 0, 0.5], ["O", "18f", 0.0202, 0.1725, 0.8715], ["O", "18f", 0.0562, 0.2017, 0.3936]], "relaxed_in": "r²SCAN", "starting_structure": "a calculated one from the Alexandria database"}, "values": {"electron_frohlich_coupling": 2.5, "electron_polaron_binding_meV": 133, "electron_polaron_mass_m_e": 2.0, "hole_frohlich_coupling": null, "hole_polaron_binding_meV": null, "hole_polaron_mass_m_e": null, "mean_longitudinal_polar_phonon_meV": 51}, "ground_state": {"method": "r²SCAN", "program": "dft", "energy_above_hull_meV_per_atom": 59, "magnetic_order": "none"}, "notes_on_the_results": {"notes": ["ε∞ is 5.31 and ε₀ is 24.0, and 1/ε∞ − 1/ε₀, as a mean over directions, is 0.146. The longitudinal polar modes that screen most lie between 26 and 74 meV.", "Electrons, at a point near k = (0, 0, 1.2): the conductivity mass is 1.2, and α uses ⟨√m⟩² = 1.1. Summed over the polar modes, α is 2.50, and with a mean phonon of 51 meV the length √(ħ/2mω) is 8.4 Å. The polaron is bound by 133 meV, and its mass is 2.0.", "Holes, at a point near k = (0.05, 0.64, 0.28): the conductivity mass is 3.3, and α uses ⟨√m⟩² = 3.3. Summed over the polar modes, α is 4.42, and with a mean phonon of 51 meV the length √(ħ/2mω) is 4.8 Å. The polaron is bound by 242 meV, and its mass is 12. With the band's anisotropy, the coupling adds to the polaron's mass, to first order, as α = 5.24 would in a round band. By direction and band, the masses run from about 1.5 to 14 or more, so one mass stands for them only roughly. So heavy a carrier, with so short a length, may really be a small polaron, which this model doesn't describe. The band is no ellipsoid, and by a rough estimate its warping could change the polaron's mass by a tenth to a fifth. None of these numbers for the holes counts as a value, since in some directions their band turns back short of the energy at which its mass is fitted, so that the fitted masses jump from one direction to the next.", "Each band within 0.12 eV of an edge is calculated out to 0.4 Å⁻¹ from it, and interpolated smoothly between the calculated directions. The conductivity mass is from the carriers' mean squared speed in those bands, by Boltzmann's weights. Their kT is set to two fifths of the phonons' energy, so that a parabolic band's current would be carried at that energy.", "For the coupling and the range of masses, a band is taken as a parabola in each direction, which understates α and the polaron's mass where it flattens further out. Where it doesn't reach the phonons' energy, the parabola is fitted where it comes nearest to that, and is rough. In the coupling, a split-off band counts by its Boltzmann factor at 300 K, or is left out if it's over 0.04 eV away and flat in some direction. A polaron's mass is the conductivity mass times the factor that Feynman's whole solution gives for the ellipsoid that best fits its band.", "The remaining notes are on the crystal's structure and ground state.", "Without spin–orbit coupling, a wide gap in r²SCAN of an oxide of Bi is typically within about 10% of the measured edge of absorption."]}, "run_times": {"this_property": ["r²SCAN DFPT Γ-point phonons, permittivity and Born charges with their ground state (20 atoms, 54 k-points, further k-points of its own for the field's response): 74 s on 16 vCPUs (AMD EPYC).", "r²SCAN single point with band energies, 2 runs (20 atoms, 54 k-points): 19 s (bands at 133 k-points) and 29 s (bands at 393 k-points) on 16 vCPUs (AMD EPYC).", "Together these used 33 vCPU-minutes."]}}